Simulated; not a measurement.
{"formula": "Ba3SrRh2O9", "space_group": "P-3m1", "property": "electric field gradients and quadrupole couplings", "method": {"name": "r²SCAN", "program": "dft", "known_error": "In our tests on 74 crystals, none a known magnet or with a U, 83 quadrupole couplings lay typically 10% from the measured ones, but small ones can be far off, and in four salts with nearly degenerate d orbitals Fe's Mössbauer splittings were mostly 1.6 to 3 times too large."}, "notes": ["The gradients are for atoms at rest. Vzz is the tensor's principal value of largest size. A coupling is the size of eQVzz/h, for the isotope's tabulated quadrupole moment Q (Stone, IAEA, INDC(NDS)-0833, 2021). A site's number counts its element's sites in the structure's order.", "The gradients are those of the magnetic state, whose order, uneven filling of the orbitals or slight distortion can give a site a gradient or an asymmetry that the structure's symmetry forbids. Where it makes a site's atoms differ, the largest is given. An NQR line leaves out the hyperfine field of that order, which would split it.", "The remaining notes are on the crystal's structure and ground state.", "Without a U, r²SCAN can turn an insulating oxide or halide with moments into a metal.", "r²SCAN can give a metal moments that are too large, or that the real one lacks, and can choose the wrong order."], "caution": "Some of these results are doubtful; see the notes after them.", "structure": {"cell": {"a": 5.856, "c": 7.378}, "sites": [["Ba", "1a", 0, 0, 0], ["Ba", "2d", "1/3", "2/3", 0.3162], ["Sr", "1b", 0, 0, 0.5], ["Rh", "2d", "1/3", "2/3", 0.8457], ["O", "3e", 0.5, 0, 0], ["O", "6i", 0.1813, 0.8187, 0.6968]], "relaxed_in": "r²SCAN", "starting_structure": "a calculated one from the Alexandria database"}, "values": {"sites": {"Ba1": {"Vzz_1e21_V_per_m2": -0.07, "asymmetry": 0.0, "isotope": "137Ba", "quadrupole_coupling_size_MHz": 0.387, "highest_NQR_line_MHz": 0.193}, "Ba2": {"Vzz_1e21_V_per_m2": 2.76, "asymmetry": 0.0, "isotope": "137Ba", "quadrupole_coupling_size_MHz": 15.8, "highest_NQR_line_MHz": 7.88}, "Sr": {"Vzz_1e21_V_per_m2": -4.08, "asymmetry": 0.0, "isotope": "87Sr", "quadrupole_coupling_size_MHz": 30.1, "highest_NQR_line_MHz": 5.02}, "Rh": {"Vzz_1e21_V_per_m2": -2.67, "asymmetry": 0.0}, "O1": {"Vzz_1e21_V_per_m2": 9.57, "asymmetry": 0.07, "Vzz_axis": "towards a neighbouring Rh", "isotope": "17O", "quadrupole_coupling_size_MHz": 5.93, "highest_NQR_line_MHz": 1.78}, "O2": {"Vzz_1e21_V_per_m2": 10.3, "asymmetry": 0.03, "Vzz_axis": "towards a neighbouring Rh", "isotope": "17O", "quadrupole_coupling_size_MHz": 6.39, "highest_NQR_line_MHz": 1.92}}}, "ground_state": {"method": "r²SCAN", "program": "dft", "energy_above_hull_meV_per_atom": 2, "magnetic_order": "ferromagnetic", "kind_of_order_is_decided_in_this_method": false}, "notes_on_the_results": {"notes": ["By Löwdin's projections, O1's p orbital along the axis of Vzz holds 1.51 electrons, and the two across it 1.70 each on average; O2's p orbital along the axis of Vzz holds 1.44 electrons, and the two across it 1.71 each on average. These counts move charge from anions to cations, so they compare only between sites with like neighbours, and to about 0.03 electron. In our tests such counts followed large changes of a gradient, but not always those of about 10%.", "At Ba1, Ba2, Sr and Rh, a coarser mesh of k-points may change the gradient by up to a quarter, or by 0.04 × 10²¹ V/m² where it is small.", "The remaining notes are on the crystal's structure and ground state.", "The magnetic order is undecided, since the lowest states are too close to rank with confidence.", "The Rh ions lie on a symmetry axis and, by a rough count from the net moment, may have their d level partly filled, and no run started from a Jahn–Teller distortion that alternates from ion to ion. So r²SCAN could have missed a gap that needs such a distortion, or an order of the orbitals or charges.", "The ground state leaves out spin–orbit coupling, which is strong on Rh, and can change or remove the moments, and with them the order and any gap."]}, "run_times": {"this_property": ["r²SCAN single point with electric field gradients, 2 runs (15 atoms, spin-polarised): 25 s (525 k-points) and 39 s (972 k-points) on 16 vCPUs (AMD EPYC).", "r²SCAN single point (15 atoms, 576 k-points, spin-polarised): 41 s on 16 vCPUs (AMD EPYC).", "Together these used 28 vCPU-minutes."]}}